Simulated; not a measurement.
{"formula": "CaAgScS3", "space_group": "P2_1/m", "property": "large polarons", "method": {"name": "r²SCAN, by Fröhlich's model and Feynman's solution of it, from the band masses, the Born charges and the vibrations at Γ", "program": "dft", "known_error": "In our tests on six simple semiconductors and halides, the electrons' coupling lay within 20% of the value that follows from measurements in five (listed by Devreese, arXiv:cond-mat/0004497) and was half of it in CuCl (whose measured phonon we took from memory), and holes, edges of d or f bands and compounds of Pb, Bi or Po weren't tested."}, "notes": ["Masses are in electron masses, at the polar phonons' energy from each band edge, and α is the Fröhlich coupling. The model leaves out short-range forces, which can trap a carrier whatever its α.", "Here k is in the reciprocal vectors of the cell that is given.", "The remaining notes are on the crystal's structure and ground state.", "r²SCAN puts Cu's and Ag's filled d levels too high, so such a compound's gap is typically 0.6 to 1.1 eV too narrow, and can close."], "caution": "Some of these results are doubtful; see the notes after them.", "structure": {"cell": {"a": 7.275, "b": 3.821, "c": 9.247, "beta": 106.5}, "sites": [["Ag", "2e", 0.112, 0.25, 0.0909], ["Ca", "2e", 0.26, 0.25, 0.7899], ["Sc", "2e", 0.6886, 0.25, 0.6536], ["S", "2e", 0.0659, 0.25, 0.3445], ["S", "2e", 0.567, 0.25, 0.3654], ["S", "2e", 0.6905, 0.25, 0.9583]], "relaxed_in": "r²SCAN", "starting_structure": "a calculated one from the Open Quantum Materials Database"}, "values": {"electron_frohlich_coupling": 1.71, "electron_polaron_binding_meV": 58, "electron_polaron_mass_m_e": 0.83, "hole_frohlich_coupling": 1.77, "hole_polaron_binding_meV": 60, "hole_polaron_mass_m_e": 0.86, "mean_longitudinal_polar_phonon_meV": 34}, "ground_state": {"method": "r²SCAN", "program": "dft", "energy_above_hull_meV_per_atom": 80, "magnetic_order": "none"}, "notes_on_the_results": {"notes": ["ε∞ is 6.83 and ε₀ is 21.8, and 1/ε∞ − 1/ε₀, as a mean over directions, is 0.0993. The longitudinal polar modes that screen most lie between 24 and 43 meV.", "Electrons, at the zone-boundary point k = (0, 0, 0.5): the conductivity mass is 0.58, and α uses ⟨√m⟩² = 0.66. Summed over the polar modes, α is 1.71, and with a mean phonon of 33 meV the length √(ħ/2mω) is 13.3 Å. The polaron is bound by 57.7 meV, and its mass is 0.83. With the band's anisotropy, the coupling is taken to add to the polaron's mass as α = 1.92 would in a round band. By direction and band, the masses run from about 0.41 to 2.2 or more, so one mass stands for them only roughly.", "Holes, at Γ: the conductivity mass is 0.55, and α uses ⟨√m⟩² = 0.70. Summed over the polar modes, α is 1.77, and with a mean phonon of 33 meV the length √(ħ/2mω) is 12.8 Å. The polaron is bound by 59.7 meV, and its mass is 0.86. With the band's anisotropy, the coupling is taken to add to the polaron's mass as α = 2.24 would in a round band. By direction and band, the masses run from about 0.24 to 2.1 or more, so one mass stands for them only roughly.", "With so narrow a calculated gap, ε∞ and a light band's mass can be far off, and the polarons' values with them."]}, "run_times": {"this_property": ["r²SCAN DFPT Γ-point phonons, permittivity and Born charges with their ground state (12 atoms, 96 k-points, further k-points of its own for the field's response): 1.7 min on 16 vCPUs (AMD EPYC).", "r²SCAN single point with band energies, 2 runs (12 atoms, 96 k-points, bands at 105 k-points): 13 to 15 s each on 16 vCPUs (Intel Xeon).", "Together these used 35 vCPU-minutes."]}}